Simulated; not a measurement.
{"formula": "C10H8Br2Cl2CuN2", "space_group": "P2_1/c", "property": "Bader charges", "method": {"name": "r²SCAN+rVV10, with Bader's analysis of the density", "program": "our DFT code", "known_error": "In our tests on over 100 crystals, our DFT code's and VASP's mean charges of an element differed by 0.01 e in the median, and by about 0.3 e at most, in perchlorates, where our DFT code's match a calculation with all the electrons."}, "notes": ["Sites are numbered by element in the order of the structure's list, and are given only where an element's atoms differ by 0.05 e or more.", "A Bader charge is not an oxidation state: in a salt it's usually smaller, and in an alloy it also counts how the atoms share the space.", "Our own script averages the atoms' charges, and gives any maximum of the density on a bond between two like atoms of a non-metal or metalloid to those atoms.", "The remaining notes are on the crystal's structure and ground state.", "Without a U, the gap in r²SCAN+rVV10 of a compound with moments on an open d shell can be several times too narrow.", "r²SCAN+rVV10 can choose the wrong magnetic order, or give one to a crystal that really has none."], "caution": "The crystal's structure or ground state is in some doubt; see the notes after the results.", "structure": {"cell": {"a": 8.456, "b": 6.314, "c": 14.213, "beta": 118.65}, "sites": [["N", "4e", 0.2651, 0.0008, 0.0694], ["H", "4e", 0.2176, 0.5018, 0.2951], ["H", "4e", 0.28, 0.7121, 0.1404], ["H", "4e", 0.3809, 0.1994, 0.2684], ["H", "4e", 0.3937, 0.6953, 0.91], ["Cu", "2a", 0, 0, 0], ["C", "4e", 0.353, 0.162, 0.0556], ["C", "4e", 0.3635, 0.502, 0.3324], ["C", "4e", 0.3592, 0.6617, 0.6321], ["C", "4e", 0.4548, 0.1671, 0.8177], ["C", "4e", 0.4605, 0.6711, 0.3966], ["Br", "4e", 0.2081, 0.116, 0.4666], ["Cl", "4e", 0.0122, 0.1723, 0.1432]], "relaxed_in": "r²SCAN+rVV10", "starting_structure": "a measured one from the Crystallography Open Database"}, "values": {"mean_charges_e": {"N": -1.32, "H": 0.11, "Cu": 1.02, "C": 0.2, "Br": -0.01, "Cl": -0.63}, "charges_of_unlike_sites_e": {"C1": 0.5, "C2": -0.02, "C3": 0.5, "C4": -0.01, "C5": 0.03}, "mean_basin_volumes_Å3": {"N": 11.5, "H": 6.4, "Cu": 12.1, "C": 10.5, "Br": 35.0, "Cl": 33.6}}, "ground_state": {"method": "r²SCAN+rVV10", "program": "our DFT code", "energy_above_hull_meV_per_atom": 306, "magnetic_order": "ferromagnetic", "kind_of_order_is_decided_in_this_method": false}, "notes_on_the_results": {"notes": ["The remaining notes are on the crystal's structure and ground state.", "The magnetic order is undecided, since the lowest states are too close to rank with confidence."]}, "run_times": {"this_property": ["Our DFT code, r²SCAN+rVV10 single point with Bader charges (50 atoms, 60 k-points, spin-polarised): 97 s on 16 vCPUs (Intel Xeon)."]}}